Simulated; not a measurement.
{"formula": "MgCdZn2Te4", "space_group": "I-42m", "property": "point defect", "of": {"defect": "N on Te's site"}, "method": {"name": "DD-RSH-CAM supercell at one k-point, with the atoms held where r²SCAN+rVV10 left them after a search in PBEsol, and corrected for its size", "program": "VASP 6.6.1, with our DFT code for the band gap and the permittivities, and pydefect 0.10.1 for the correction", "known_error": "Four deep acceptors' levels were 0.4 to 1.2 eV deeper than measured."}, "notes": ["Charges from +3 to −1 were calculated, in a supercell of 48 atoms whose images lie 11.7 Å apart. There, at one mean-value k-point, away from Γ, VASP relaxed 16 defect structures with PBEsol, and then, with r²SCAN+rVV10, the best at each charge that the defect held. A relaxation stops, often at its first step in the second functional, once it is predicted to gain under 4 meV more in the first or 8 meV in the second, and that gain is counted. One that runs out of steps may have up to 50 meV left. The size correction (after Kumagai and Oba) uses a static permittivity of 9.5 to 9.6 by axis.", "VASP then ran DD-RSH-CAM on six of the defect's structures and on the perfect cell, with the atoms held. Those are the states that were stable in r²SCAN or might become so, and the hybrid hasn't tested any other charge. The valence-band top is the perfect cell's highest level, moved by r²SCAN's step from its k-point to the true top, and the gap of 2.7 eV is DD-RSH-CAM's by our DFT code. These values leave out spin–orbit coupling, which narrows the ground state's gap by 0.27 eV. DD-RSH-CAM's share of exact exchange falls from 100% at short range to 14% at long range, which is the inverse of the crystal's electronic permittivity, and is half way between at 0.4 Å.", "The remaining notes are on the crystal's structure and ground state.", "The gap in r²SCAN+rVV10 is typically 20 to 30% too narrow, by our tests.", "With spin–orbit coupling a gap in r²SCAN+rVV10 is usually too narrow, so it needn't be nearer the real one than the gap without."], "caution": "Some of these results are doubtful; see the notes after them.", "structure": {"cell": {"a": 6.249, "c": 12.684}, "sites": [["Mg", "2a", 0, 0, 0], ["Cd", "2b", 0, 0, 0.5], ["Zn", "4d", 0, 0.5, 0.25], ["Te", "8i", 0.2469, 0.2469, 0.134]], "relaxed_in": "r²SCAN+rVV10", "starting_structure": "a calculated one from the Alexandria database"}, "values": {"stable_charges": null, "transition_levels": null}, "ground_state": {"method": "r²SCAN+rVV10", "program": "our DFT code", "energy_above_hull_meV_per_atom": 17, "magnetic_order": "none"}, "notes_on_the_results": {"notes": ["Its levels in DD-RSH-CAM aren't settled, since at a charge of 0 a carrier has a wide orbital, which in so small a cell gains up to 0.2 eV too much by exchange with itself.", "Counting from the valence-band top, the study from r²SCAN+rVV10's energies, in HSE06's gap of 2.2 eV, has (0/−1) shallow, about 0.074 eV from the valence-band top by a hydrogen-like model.", "These further numbers aren't settled. By DD-RSH-CAM's own states, at +3, +2, +1, 0 and −1, (0/−1) lies 0.18 eV above the valence-band top. The energy of so spread a hole depends on the cell. At its one k-point, the perfect crystal's highest filled level lies 0.30 eV below the valence-band top, and the hole gains up to 0.23 eV by exchange with itself."]}, "run_times": {"this_property": ["Our DFT code, r²SCAN DFPT permittivity and Born charges with their ground state (8 atoms, 75 k-points, 6×6×6 k-mesh for the density and further k-points of its own for the field's response): 36 s on 16 vCPUs (AMD EPYC).", "Our DFT code, RPA@r²SCAN dielectric matrix at one q-point with its ground state (8 atoms, 4 k-points, 1,033 empty bands, 150 eV screening cutoff): 27 s on 16 vCPUs (AMD EPYC).", "Our DFT code, DD-RSH-CAM single point (8 atoms, 75 k-points): 55 s on 16 vCPUs (AMD EPYC).", "Our DFT code, DD-RSH-CAM's screened stand-in single point with band energies (8 atoms, 75 k-points, bands at 3 k-points): 1.8 min on 16 vCPUs (AMD EPYC).", "Our DFT code, r²SCAN single point, 2 runs (8 atoms): 4 s (36 k-points) and 11 s (147 k-points) on 4 vCPUs.", "Our DFT code, r²SCAN single point with band energies, 2 runs (8 atoms, 36 k-points): 6 s (bands at 17 k-points) and 15 s (bands at 39 k-points) on 4 vCPUs (AMD EPYC).", "Our DFT code, HSE06 single point with band energies (8 atoms, 75 k-points, bands at 3 k-points): 95 s on 16 vCPUs (AMD EPYC).", "Our DFT code, r²SCAN single point with band energies (8 atoms, 75 k-points, bands at 4 k-points): 10 s on 4 vCPUs (AMD EPYC).", "Our DFT code, r²SCAN DFPT Γ-point phonons, permittivity and Born charges with their ground state (8 atoms, 75 k-points, 6×6×6 k-mesh for the density and further k-points of its own for the field's response): 44 s on 16 vCPUs (AMD EPYC).", "pydefect, finite-size charge corrections, 27 runs: 1 to 5 s each on 4 vCPUs (AMD EPYC), summing to 74 s.", "Its runs, timed or not, include those on the perfect crystal, and the semilocal search for the defect's structures."]}}